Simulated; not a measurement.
{"formula": "Ca3Pt2Ga9", "space_group": "Immm", "property": "plasma frequency and Fermi velocity", "method": {"name": "r²SCAN", "program": "The DFT code and BoltzTraP2 26.3.1", "known_error": "In our tests on 28 metals, its plasma frequencies missed the measured ones by 13% in the median and were mostly too high, most of all in the magnets Fe and FeSn, at 1.7 and 2.6 times the measured."}, "notes": ["BoltzTraP2 interpolated the bands from 980 irreducible k-points. The sums over the Fermi surface are at 300 K, without spin–orbit coupling. The plasma frequency is Drude's, unscreened. All electrons are taken to have one mean free path λ, which isn't calculated. Correlations that make electrons heavier are left out."], "structure": {"cell": {"a": 4.255, "b": 9.911, "c": 12.449}, "sites": [["Ca", "2a", 0, 0, 0], ["Ca", "4i", 0, 0, 0.3192], ["Pt", "4h", 0, 0.2314, 0.5], ["Ga", "2d", 0.5, 0, 0.5], ["Ga", "8l", 0, 0.2809, 0.1264], ["Ga", "8l", 0, 0.3689, 0.328]], "relaxed_in": "r²SCAN", "starting_structure": "a calculated one, made by putting other elements into a structure from the Materials Project or the Crystallography Open Database and relaxing it with the learned potential PET-OMat"}, "values": {"plasma_frequency_eV": 3.77, "rms_fermi_velocity_1e5_m_per_s": 5.69, "resistivity_times_mean_free_path_1e-16_ohm_m2": 21.6, "lowest_plasma_frequency_eV": 2.45, "highest_plasma_frequency_eV": 4.52, "resistivity_times_mean_free_path_along_best_axis_1e-16_ohm_m2": 16.0, "resistivity_times_mean_free_path_along_worst_axis_1e-16_ohm_m2": 38.5}, "ground_state": {"method": "r²SCAN", "program": "dft", "energy_above_hull_meV_per_atom": 35, "magnetic_order": "none"}, "notes_on_the_results": {"notes": ["The plasma frequency is 4.52 eV along a, 4.03 along b and 2.45 along c, with a root mean square of 3.77. On their own k-mesh, these sums have 0.32 states per eV and atom at the Fermi level.", "The resistivity times λ is 16.0 × 10⁻¹⁶ Ω m² along a, 19.8 along b and 38.5 along c, with a harmonic mean of 21.6."]}, "run_times": {"this_property": ["r²SCAN single point with band energies, 7 runs (14 atoms, 160 k-points): from 13 s (bands at 54 k-points) to 48 s (bands at 980 k-points) on 16 vCPUs (Intel Xeon), summing to 3.5 min.", "BoltzTraP2, band interpolation and Boltzmann transport, 4 runs (14 atoms, 7 bands): from 3 s (54 irreducible k-points) to 7 s (980 irreducible k-points) on 4 vCPUs (AMD EPYC), summing to 21 s.", "Together these used 57 vCPU-minutes."]}}